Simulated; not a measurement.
{"formula": "Tb2ZrS5", "space_group": "Pnma", "property": "Bader charges", "method": {"name": "r²SCAN, with Bader's analysis of the density", "program": "our DFT code", "known_error": "In our tests on ten compounds of lanthanides with 4f in the core, our DFT code's charge on the lanthanide was 0.03 to 0.08 e higher than VASP's, and no other element's differed by more."}, "notes": ["Sites are numbered by element in the order of the structure's list, and are given only where an element's atoms differ by 0.05 e or more.", "A Bader charge is not an oxidation state: in a salt it's usually smaller, and in an alloy it also counts how the atoms share the space.", "Our own script averages the atoms' charges, and gives any maximum of the density on a bond between two like atoms of a non-metal or metalloid to those atoms.", "The remaining notes are on the crystal's structure and ground state.", "Tb is calculated as trivalent, with its 4f electrons held in the core, so their moment and levels are left out. Its PAW file is pslibrary's, regenerated with an added f projector that was set by agreement with VASP.", "The gap in r²SCAN is typically 20 to 30% too narrow, by our tests."], "values": {"mean_charges_e": {"Tb": 1.96, "Zr": 2.19, "S": -1.22}, "charges_of_unlike_sites_e": {"S1": -1.27, "S2": -1.27, "S3": -1.24, "S4": -1.17}, "mean_basin_volumes_Å3": {"Tb": 15.7, "Zr": 12.3, "S": 24.0}}, "structure": {"cell": {"a": 11.595, "b": 7.769, "c": 7.273}, "sites": [["Tb", "8d", 0.1787, 0.0024, 0.0218], ["Zr", "4c", 0.4938, 0.25, 0.0773], ["S", "4c", 0.208, 0.25, 0.3095], ["S", "4c", 0.318, 0.25, 0.8316], ["S", "4c", 0.4969, 0.25, 0.4488], ["S", "8d", 0.0941, 0.0366, 0.6604]], "relaxed_in": "r²SCAN", "starting_structure": "a calculated one from the Materials Project"}, "ground_state": {"method": "r²SCAN", "program": "our DFT code", "energy_above_hull_meV_per_atom": 0, "magnetic_order_without_4f_moments": "none"}, "run_times": {"this_property": ["Our DFT code, r²SCAN single point with Bader charges (32 atoms, 72 k-points): 27 s on 16 vCPUs (AMD EPYC)."]}}